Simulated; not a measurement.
{"formula": "Ba3Ag2Ga4", "space_group": "C2/m", "property": "plasma frequency and Fermi velocity", "method": {"name": "r²SCAN", "program": "The DFT code and BoltzTraP2 26.3.1", "known_error": "In our tests on 28 metals, its plasma frequencies missed the measured ones by 13% in the median and were mostly too high, most of all in the magnets Fe and FeSn, at 1.7 and 2.6 times the measured."}, "notes": ["BoltzTraP2 interpolated the bands from 636 irreducible k-points. The sums over the Fermi surface are at 300 K, without spin–orbit coupling. The plasma frequency is Drude's, unscreened. All electrons are taken to have one mean free path λ, which isn't calculated. Correlations that make electrons heavier are left out."], "values": {"plasma_frequency_eV": 2.95, "rms_fermi_velocity_1e5_m_per_s": 4.17, "resistivity_times_mean_free_path_1e-16_ohm_m2": 26.5, "lowest_plasma_frequency_eV": 1.4, "highest_plasma_frequency_eV": 3.91, "resistivity_times_mean_free_path_along_best_axis_1e-16_ohm_m2": 16.0, "resistivity_times_mean_free_path_along_worst_axis_1e-16_ohm_m2": 81.8}, "structure": {"cell": {"a": 12.536, "b": 4.483, "c": 9.471, "beta": 97.89}, "sites": [["Ba", "2a", 0, 0, 0], ["Ba", "4i", 0.3245, 0, 0.3304], ["Ag", "4i", 0.3929, 0, 0.7262], ["Ga", "4i", 0.0496, 0, 0.3962], ["Ga", "4i", 0.277, 0, 0.9512]], "relaxed_in": "r²SCAN", "starting_structure": "a calculated one from the Alexandria database"}, "ground_state": {"method": "r²SCAN", "program": "dft", "energy_above_hull_meV_per_atom": 60, "magnetic_order": "none"}, "notes_on_the_results": {"notes": ["The plasma frequency is 3.91 eV along b, 2.99 at 9° from [10−1] and 1.40 at 7° from [101], with a root mean square of 2.95. On their own k-mesh, these sums have 0.56 states per eV and atom at the Fermi level.", "The resistivity times λ is 16.0 × 10⁻¹⁶ Ω m² along b, 26.0 at 3° from [10−1] and 81.8 at 13° from [101], with a harmonic mean of 26.5."]}, "run_times": {"this_property": ["r²SCAN single point with band energies, 5 runs (9 atoms, 200 k-points): from 12 s (bands at 216 k-points) to 30 s (bands at 636 k-points) on 16 vCPUs (AMD EPYC), summing to 1.8 min.", "BoltzTraP2, band interpolation and Boltzmann transport, 3 runs (9 atoms, 6 bands): from 3 s (104 irreducible k-points) to 4 s (636 irreducible k-points) on 4 vCPUs (AMD EPYC), summing to 10 s.", "Together these used 29 vCPU-minutes."]}}